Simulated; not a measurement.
{"formula": "LaAu9In2", "space_group": "R-3m", "property": "band gap", "method": {"name": "HSE06, without phonons or spin–orbit coupling", "program": "dft", "known_error": "In our tests HSE06 closed several narrow gaps, of up to 0.3 eV, and an optical one of 0.75 eV. A zero can also be false where the real crystal has a lower symmetry."}, "values": {"band_gap_eV": 0.0, "band_gap_with_spin_orbit_eV": null}, "structure": {"cell": {"a": 5.64, "c": 26.958}, "sites": [["La", "3a", 0, 0, 0], ["Au", "3b", 0, 0, 0.5], ["Au", "6c", 0, 0, 0.3334], ["Au", "18h", 0.1644, 0.8356, 0.248], ["In", "6c", 0, 0, 0.1451]], "relaxed_in": "r²SCAN", "starting_structure": "a calculated one from the Alexandria database"}, "ground_state": {"method": "r²SCAN", "program": "dft", "energy_above_hull_meV_per_atom": 100, "band_gap_eV": 0.0, "band_gap_with_spin_orbit_eV": 0.0, "magnetic_order": "none"}, "notes_on_the_results": {"notes": ["HSE06 with spin–orbit coupling wasn't run, since so plain a metal would have no gap with it either."]}, "run_times": {"this_property": ["HSE06 single point with band energies (12 atoms, 64 k-points, bands at 10 k-points): 64 s on 16 vCPUs (Intel Xeon)."]}}